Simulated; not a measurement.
{"fragment": "Al(C2H5)2", "formula": "AlC4H10", "face": "θ-CuAl₂(001)", "about": "Part of a network of reactions for the thermal atomic layer deposition of CuAl2 on itself. The slab was cut from the crystal at rev-vdW-DF2's lattice (a = 6.044, c = 4.870 Å), and is 7.1 Å thick, with its lowest 55% of atoms held and Al outermost. In rev-vdW-DF2 it had the lowest surface energy of 29 endings of 9 low-index faces that aren't polar, each in its smallest cell, at chemical potentials midway between those of the film's equilibria with its two neighbouring solids. In rev-vdW-DF2's tests of this slab with Cl, CO and an adatom, a finer k-mesh than the energies' moved an energy of adsorption by up to 0.07 eV (5.8%), a wider cell (where the site was the same) by 0.02 eV (1.8%), and more held layers by 0.10 eV (8.0%), where the percentages are of those energies' mean size. The film is taken to be this form of the crystal, though it may grow in another, or be amorphous.", "method": "Plane-wave PAW DFT. rev-vdW-DF2 made the structures and vibrations, from starts that learned potentials proposed, and r²SCAN+rVV10, optB88-vdW and RPBE are single points on those structures. optB88-vdW is close kin to rev-vdW-DF2, so their agreement shows little, and RPBE has no dispersion, so it binds large fragments too weakly. A star marks what is adsorbed. Each fragment is alone in its cell on a clean face, where a film that grows is crowded and rough. Energies are electronic, with no zero-point energy unless they say so. The slab is Al64Cu24, with its lowest 48 atoms held, in a cell of 1.46 nm² by 25 Å, with a dipole correction. Its k-mesh is 3×3 for structures and 3×3 for energies, which are extrapolated from a Gaussian smearing of 0.2 eV. Each energy had a search for lower electronic states. rev-vdW-DF2's also tested for a magnet, and the other methods have spin only where it found one. Free molecules and solids were relaxed in rev-vdW-DF2 too, in cells and meshes of their own, and each method has one cutoff for them and the slab. Atoms count as bonded within 1.22 times the sum of their covalent radii plus 0.1 Å, and hollows of different stacking aren't told apart. Wavenumbers are with the slab held still, so by the reduced mass the stretch of a bond to one of its atoms is too low, by up to about half where that atom is much the lighter.", "search": "The learned potential PET-MAD relaxed 112 starts, which were made by docking it at random sites. It then tried 96 changes to the lowest. Another learned potential relaxed 144 more starts. DFT relaxed 5 of the proposed structures.", "known_errors": ["Against 9 binding energies of H, O and small molecules on Ru, Rh and Ir, derived from measurements, the mean absolute error was 0.33 eV (29% of the mean size) in rev-vdW-DF2, 0.49 (43%) in r²SCAN+rVV10, 0.33 (29%) in optB88-vdW and 0.29 (25%) in RPBE. In rev-vdW-DF2, all of them were too strong. RPBE's error is mostly that of NH₃ and two alkanes, which it binds too weakly or not at all. In rev-vdW-DF2, 7 differences between them of over 0.2 eV (0.61 on average) were 25% off, and 100% had the right sign. So rev-vdW-DF2 missed our pass mark (0.2 eV and 25%, with differences under 50% off and 85% right in sign). Trends between faces are barely tested. No measured case had a halogen, a precursor or a large ligand, or was on Mo or a compound.", "In all 26 whole reactions that were checked against tabulated enthalpies (of metal halides, carbonyls and RuO₄), all four methods put the way from the gaseous precursor to the film too far uphill, by a mean 1.6 to 1.9 eV a molecule (47% to 57% of the mean size). Their spread doesn't show this error, and how it's shared among the steps is unknown.", "A random 75 early fragments were searched again, about three times as hard and from another seed. In rev-vdW-DF2 that found a state over 0.1 eV lower (3% of a mean formation energy) in 6 of them, by at most 0.8 eV. The larger ones among them had had about 50 to 65 starts on PET-MAD, where later ones have 112."], "first_starts_that_became_something_else_on_PET-MAD": {"Al(C2H5)* + C2H5*": 4}, "formation_energy_eV": {"reaction": "Al(solid) + 4 CH4(g) → Al(C2H5)2* + 3 H2(g)", "rev-vdW-DF2": 2.17, "r²SCAN+rVV10": 2.36, "optB88-vdW": 2.03, "RPBE": 3.3, "range": "1.27 eV, 52% of their mean size (0.33 eV without RPBE)", "signs": "agree"}, "in_rev-vdW-DF2": {"bonded": "Al to 4 Al and 1 Cu; C to 1 Al", "bonds_to_the_slab_Å": {"Al1–Cu(s)": [2.51], "Al1–Al(s)": [2.64, 2.69, 2.9, 3.04], "C2–Al(s)": [2.29]}, "own_bonds_Å": {"Al1–C2": 2.15, "C2–C5": 1.53, "Al1–C9": 2.0, "C9–C12": 1.53}, "bader_charge_e": 0.04, "bader_charges_e": {"Al1": 1.59, "C2": -0.84, "C5": 0.03, "C9": -0.64, "C12": 0.03}, "work_function_eV": {"clean": 4.06, "with_it": 3.87}, "d_band_centre_of_the_bonded_atoms_when_clean_eV": -3.8, "largest_move_of_a_slab_atom_Å": 0.27, "wavenumbers_cm-1": "44 59 75 80 105 131 135 159 167 206 237 265 301 399 497 567 595 867 893 931 935 973 980 1155 1158 1191 1202 1355 1358 1367 1386 1433 1434 1440 1448 2855 2894 2903 2908 2917 2938 2964 2972 2977 2993", "poses_and_their_eV_above_it_on_the_structures_mesh": [["Al to 4 Al and 1 Cu; C to 1 Al", 0.0], ["Al to 4 Al and 1 Cu; C to 1 Al", 0.02], ["Al to 4 Al and 1 Cu", 0.06]], "structure_Å": "Al1 0.00 0.00 1.58; C2 1.22 1.55 2.42; H3 2.10 2.14 2.09; H4 1.73 0.73 2.96; C5 0.38 2.40 3.38; H6 -0.45 1.82 3.82; H7 0.99 2.79 4.22; H8 -0.07 3.26 2.86; C9 -0.40 -1.19 3.14; H10 -1.22 -1.87 2.86; H11 -0.81 -0.53 3.92; C12 0.79 -1.99 3.68; H13 0.52 -2.58 4.57; H14 1.63 -1.34 3.97; H15 1.18 -2.69 2.93; Cu(s) 0.00 -0.14 -0.93; Al(s) 1.00 2.01 0.19; Al(s) 2.17 -1.10 0.01; Al(s) -2.09 0.98 0.19; Al(s) -0.89 -2.38 -0.08"}, "run_times": ["a search for a fragment's poses with the learned potential PET-MAD (103 atoms): 1,157 s on 16 vCPUs (AMD EPYC).", "relaxations with a learned potential, and not DFT (103 atoms): 29 s on one shared H100.", "rev-vdW-DF2 relaxation of a slab, 6 runs (88 to 103 atoms): 45 to 1,011 s each on 16 vCPUs (AMD EPYC, Intel Xeon).", "rev-vdW-DF2 single point on a slab, with a search for lower electronic states, 3 runs (88 to 103 atoms): 29 to 324 s each on 16 vCPUs (AMD EPYC).", "r²SCAN+rVV10 single point on a slab, with a search for lower electronic states, 2 runs (88 to 103 atoms): 112 to 244 s each on 16 vCPUs (AMD EPYC).", "optB88-vdW single point on a slab, with a search for lower electronic states, 2 runs (88 to 103 atoms): 32 to 81 s each on 16 vCPUs (AMD EPYC).", "RPBE single point on a slab, with a search for lower electronic states, 2 runs (88 to 103 atoms): 34 to 66 s each on 16 vCPUs (AMD EPYC).", "rev-vdW-DF2 force constants of an adsorbate by finite differences in the DFT code, 3 runs (103 atoms): 955 to 1,039 s each on 16 vCPUs (AMD EPYC)."]}